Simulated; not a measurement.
{"formula": "CaAgSeBr", "space_group": "R-3m", "property": "Bader charges", "method": {"name": "r²SCAN+rVV10, with Bader's analysis of the density", "program": "our DFT code", "known_error": "In our tests on over 100 crystals, our DFT code's and VASP's mean charges of an element differed by 0.01 e in the median, and by about 0.3 e at most, in perchlorates, where our DFT code's match a calculation with all the electrons."}, "notes": ["A Bader charge is not an oxidation state: in a salt it's usually smaller, and in an alloy it also counts how the atoms share the space.", "Our own script averages the atoms' charges, and gives any maximum of the density on a bond between two like atoms of a non-metal or metalloid to those atoms.", "The remaining notes are on the crystal's structure and ground state.", "r²SCAN+rVV10 puts Cu's and Ag's filled d levels too high, so such a compound's gap is typically 0.6 to 1.1 eV too narrow, and can close."], "values": {"mean_charges_e": {"Ag": 0.29, "Ca": 1.53, "Se": -1.04, "Br": -0.79}, "mean_basin_volumes_Å3": {"Ag": 20.4, "Ca": 13.8, "Se": 29.5, "Br": 40.9}}, "structure": {"cell": {"a": 4.285, "c": 39.713}, "sites": [["Ag", "6c", 0, 0, 0.1865], ["Ca", "6c", 0, 0, 0.4102], ["Se", "6c", 0, 0, 0.1174], ["Br", "6c", 0, 0, 0.2947]], "relaxed_in": "r²SCAN+rVV10", "starting_structure": "a calculated one from the Alexandria database"}, "ground_state": {"method": "r²SCAN+rVV10", "program": "our DFT code", "energy_above_hull_meV_per_atom": 20, "magnetic_order": "none"}, "run_times": {"this_property": ["Our DFT code, r²SCAN+rVV10 single point with Bader charges (8 atoms, 196 k-points): 23 s on 4 vCPUs (Intel Xeon)."]}}